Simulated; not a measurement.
{"material": "amorphous SiO₂/largely crystalline HfO₂ with an oxide layer of 75% P and 25% Zr", "family": "dipole layers between amorphous silica and largely crystalline hafnia", "design": {"dopant": "Zr", "codopant": "P", "share": 75}, "added_cations_1e14_per_cm2": {"P": 5.44, "Zr": 1.81}, "method": "Learned potentials made this structure. NEP89 quenched the two films, and PET-MAD relaxed them, and then, with every mass set to 25 u, melted the middle of the stack at 5000 K, held it at 3200 K for 4.5 ps, cooled it to 1400 K in 9 ps and then to 100 K, and relaxed it. r²SCAN at 500 eV (PAW, Γ point, dipole correction) then relaxed it for up to 12 steps, towards 0.12 eV/Å. Atoms tagged 0 stayed where the potentials put them, and those tagged 2 moved as one body. The undoped stacks' and crystalline oxides' values were calculated beforehand in the DFT code, with the same PAW files. A threshold shift is the vacuum step of a blank, which is the same stack with a layer of HfO₂, less this stack's. In trials with P alone, no chain of bonds joined the silica to the hafnia in 3 of 16 cells. The shift of such a cell is that of two separate faces with the oxide between them, and not of a bonded gate stack.", "check_against_measurements": "This method missed its check: for six elements, differences between mean shifts were 0.32 V off, where 0.25 was allowed and predicting no change gives 0.44. That supports a large change's direction, and not its size. The other quantities are unchecked. No measured shift was compared for P. No measured shift was compared for Zr.", "limits": "There is no silicon channel, gate metal or fixed charge, and the layer was put at the interface by hand. The potentials have no explicit long-range electrostatics. PET-MAD's energies favour large dipoles more than r²SCAN's do, so it probably exaggerates differences between layers. The slab's free faces can set its gap. The melt's height is fixed by an assumed volume for each oxide, which the added thickness mostly repeats.", "note": "This is one small glass. Its step scatters from glass to glass by 0.6 to 1.2 V, depending on the layer, so only the mean of many is a prediction. A state's shares are as the DFT code divides it among the atoms, and another division would give other shares.", "zero_of_the_shifts": "The blank only adds HfO₂ to HfO₂, which should shift nothing, yet its vacuum step lies 0.26 ± 0.05 V from that of the stack with no layer, for an unknown cause. So the zero of these shifts is unsure by about that much, and those from the blank were mostly more negative than the measured ones.", "threshold_shift_of_all_cells_V": {"mean": -0.471, "standard_error": 0.108, "cells": 128, "mean_from_the_stack_with_no_layer": -0.206}, "r2SCAN": {"vacuum_step_hafnia_less_silica_eV": -1.247, "slab_gap_eV": 4.274, "highest_filled_state_shares": {"Si": 0.0, "O": 0.93, "Hf": 0.07, "P": 0.0, "Zr": 0.0}, "lowest_empty_state_shares": {"Si": 0.0, "O": 0.38, "Hf": 0.57, "P": 0.0, "Zr": 0.04}, "threshold_shift_V": -0.226, "largest_force_left_eV_per_angstrom": 0.145, "dopants": {"P": {"effective_coordination_number": 3.9, "oxygen_bond_angstrom": 1.535, "share_of_its_oxygens_on_Si": 0.14, "share_of_its_oxygens_on_Hf": 0.59}, "Zr": {"effective_coordination_number": 4.87, "oxygen_bond_angstrom": 2.055, "share_of_its_oxygens_on_Si": 0.3, "share_of_its_oxygens_on_Hf": 0.3}}, "Si_O_Si_bridges": 45, "oxygens_on_one_Si": 6, "O_O_bonds": 0}, "structure_from_the_learned_potentials": {"cell_angstrom": [10.5, 10.5, 30.0], "elements": "Si Si O O O O O Si O O Si O O O Si O O O Si O O Si Si O O O O Si O O O O Si O Si O Si O Si O O O O O Si O Si Si Si O O Si Si O O O O O O Si O O O O O Si O Si Si O Si O O O O Hf O Hf Hf Hf O O O O O O Hf Hf Hf O O O Hf Hf Hf O O O O O Hf O O O O Hf Hf O O Hf O Hf O O O Hf Hf O O O Hf Hf O O Hf O Hf Hf O Hf O Hf O O O O O O O O O O O O O P O O O O Zr O O O O O O O O P O O O O P P P O O P Zr", "tags": "000111010100000011001001000110110001111011011111100000000101101100010110222122122112112112122112112122221111222212121212121111222122111111112222111111111111111111111111111", "positions_angstrom": [[7.484, 8.54, 6.2], [7.099, 0.85, 6.189], [1.597, 6.34, 5.858], [9.561, 0.299, 18.925], [5.777, 4.574, 12.129], [0.728, 0.518, 10.63], [4.735, 9.194, 8.867], [2.568, 7.156, 11.169], [6.748, 2.186, 5.322], [0.152, 8.537, 11.205], [2.865, 2.581, 6.325], [6.34, 3.605, 7.433], [8.898, 7.745, 6.247], [1.711, 3.65, 5.888], [1.023, 4.974, 6.499], [5.766, 0.5, 7.088], [0.365, 5.111, 12.563], [8.302, 4.539, 11.926], [5.43, 6.338, 5.964], [4.28, 2.982, 5.685], [6.872, 2.62, 10.635], [6.027, 9.98, 8.339], [9.657, 0.68, 8.019], [10.157, 2.824, 11.398], [5.428, 6.012, 7.579], [2.886, 7.628, 7.815], [1.308, 4.886, 8.101], [4.227, 4.583, 11.663], [1.66, 6.258, 10.224], [9.919, 5.189, 6.308], [6.502, 0.239, 9.743], [2.522, 3.783, 16.344], [6.574, 5.019, 8.215], [10.076, 2.051, 8.813], [5.82, 3.424, 5.892], [1.874, 2.756, 10.15], [5.807, 1.396, 10.666], [3.695, 3.398, 12.718], [0.979, 6.3, 13.464], [6.456, 7.503, 5.534], [4.348, 1.58, 9.96], [9.952, 5.032, 10.027], [7.07, 8.876, 7.748], [3.743, 6.124, 11.684], [6.961, 4.161, 11.126], [6.662, 5.013, 9.796], [9.855, 4.403, 11.514], [4.582, 2.186, 13.397], [9.997, 9.915, 10.69], [3.097, 2.569, 7.924], [2.08, 8.963, 5.728], [1.762, 10.338, 6.559], [2.645, 7.499, 6.21], [8.332, 1.097, 7.208], [2.472, 10.2, 8.003], [7.482, 9.965, 5.388], [10.321, 6.966, 8.258], [2.87, 8.5, 10.31], [4.007, 6.961, 5.521], [0.56, 5.835, 9.176], [3.637, 1.095, 14.149], [2.395, 1.121, 5.804], [9.368, 10.046, 9.18], [4.009, 4.097, 10.119], [0.201, 0.15, 6.888], [9.241, 6.435, 7.137], [7.943, 5.784, 7.828], [0.444, 2.047, 10.222], [3.154, 8.936, 8.736], [9.247, 10.258, 12.104], [3.334, 2.752, 9.497], [5.884, 4.93, 5.236], [5.469, 4.182, 22.748], [5.471, 7.683, 22.741], [7.997, 0.689, 22.942], [10.354, 7.689, 20.706], [7.994, 7.687, 22.939], [4.213, 0.682, 24.325], [5.218, 0.842, 20.422], [9.462, 4.185, 24.337], [2.743, 7.679, 22.932], [9.703, 2.071, 17.231], [0.834, 7.153, 18.998], [0.222, 0.695, 22.744], [6.276, 2.441, 21.224], [1.459, 5.914, 21.071], [4.214, 4.18, 24.33], [8.072, 2.562, 18.603], [4.321, 9.055, 17.688], [5.502, 2.434, 24.705], [1.811, 4.099, 19.088], [0.218, 4.183, 22.754], [9.463, 7.686, 24.326], [7.905, 5.806, 19.565], [0.301, 4.087, 20.552], [3.063, 2.428, 24.76], [1.277, 9.42, 21.033], [9.394, 2.644, 20.119], [0.254, 9.437, 24.688], [6.788, 6.167, 17.782], [1.631, 9.433, 23.221], [0.22, 7.681, 22.743], [2.747, 0.686, 22.934], [3.064, 9.43, 24.746], [5.935, 8.691, 18.842], [0.251, 0.571, 20.706], [5.316, 4.184, 20.63], [9.435, 5.802, 20.903], [8.313, 5.94, 24.758], [9.466, 0.686, 24.328], [5.473, 0.693, 22.746], [1.627, 2.433, 23.234], [3.603, 9.669, 15.813], [5.502, 9.434, 24.692], [4.143, 2.639, 19.807], [6.879, 5.935, 23.23], [3.051, 2.315, 18.013], [7.994, 4.186, 22.951], [6.866, 4.004, 19.288], [3.064, 5.935, 24.756], [4.96, 8.038, 20.677], [6.881, 9.437, 23.229], [1.278, 2.35, 21.151], [9.164, 9.652, 14.789], [7.831, 9.513, 19.368], [4.101, 5.965, 20.709], [4.211, 7.68, 24.32], [1.626, 5.93, 23.233], [8.315, 9.436, 24.757], [2.626, 6.014, 19.316], [0.253, 5.937, 24.704], [6.878, 2.436, 23.236], [4.114, 9.727, 20.952], [6.644, 9.415, 21.058], [6.952, 0.944, 19.145], [4.047, 0.441, 18.461], [6.593, 5.955, 21.055], [3.462, 7.918, 19.028], [8.748, 7.627, 19.146], [9.273, 9.471, 20.87], [8.315, 2.435, 24.764], [5.502, 5.934, 24.697], [0.254, 2.432, 24.707], [2.743, 4.182, 22.948], [5.54, 4.835, 16.033], [5.795, 3.255, 16.078], [1.618, 10.171, 14.3], [1.892, 7.421, 12.647], [4.809, 7.183, 16.655], [0.059, 10.183, 16.778], [0.07, 9.151, 13.219], [8.061, 9.688, 17.127], [5.428, 1.342, 12.288], [0.178, 4.855, 16.043], [4.753, 2.598, 16.951], [9.648, 7.877, 16.489], [2.294, 1.221, 16.262], [7.173, 2.975, 16.622], [1.936, 6.13, 17.048], [1.712, 4.987, 15.99], [5.593, 2.811, 14.593], [10.354, 7.296, 14.007], [4.463, 5.241, 18.269], [2.013, 5.574, 14.561], [9.227, 9.322, 16.249], [5.394, 5.914, 17.238], [2.744, 0.274, 15.161], [1.222, 1.169, 18.589], [9.36, 4.808, 18.489], [10.44, 0.88, 17.774], [10.305, 6.296, 17.501]]}, "structure_after_r2SCAN": {"cell_angstrom": [10.5, 10.5, 30.0], "elements": "Si Si O O O O O Si O O Si O O O Si O O O Si O O Si Si O O O O Si O O O O Si O Si O Si O Si O O O O O Si O Si Si Si O O Si Si O O O O O O Si O O O O O Si O Si Si O Si O O O O Hf O Hf Hf Hf O O O O O O Hf Hf Hf O O O Hf Hf Hf O O O O O Hf O O O O Hf Hf O O Hf O Hf O O O Hf Hf O O O Hf Hf O O Hf O Hf Hf O Hf O Hf O O O O O O O O O O O O O P O O O O Zr O O O O O O O O P O O O O P P P O O P Zr", "tags": "000111010100000011001001000110110001111011011111100000000101101100010110222122122112112112122112112122221111222212121212121111222122111111112222111111111111111111111111111", "positions_angstrom": [[7.484, 8.54, 6.2], [7.099, 0.85, 6.189], [1.597, 6.34, 5.858], [8.504, 0.373, 18.577], [5.624, 4.521, 12.093], [0.569, 0.481, 10.671], [4.735, 9.194, 8.867], [2.498, 7.191, 11.157], [6.748, 2.186, 5.322], [-0.299, 8.571, 11.356], [2.865, 2.581, 6.325], [6.34, 3.605, 7.433], [8.898, 7.745, 6.247], [1.711, 3.65, 5.888], [1.023, 4.974, 6.499], [5.766, 0.5, 7.088], [0.134, 5.273, 12.468], [8.193, 4.524, 11.894], [5.43, 6.338, 5.964], [4.28, 2.982, 5.685], [6.805, 2.574, 10.695], [6.027, 9.98, 8.339], [9.657, 0.68, 8.019], [10.139, 2.862, 11.401], [5.428, 6.012, 7.579], [2.886, 7.628, 7.815], [1.308, 4.886, 8.101], [4.112, 4.643, 11.52], [1.563, 6.292, 10.239], [9.919, 5.189, 6.308], [6.473, 0.222, 9.756], [1.618, 3.911, 16.395], [6.574, 5.019, 8.215], [10.076, 2.051, 8.813], [5.82, 3.424, 5.892], [1.862, 2.661, 10.161], [5.738, 1.362, 10.665], [3.389, 3.449, 12.422], [0.71, 6.48, 13.359], [6.456, 7.503, 5.534], [4.335, 1.603, 9.894], [9.878, 4.986, 9.944], [7.07, 8.876, 7.748], [3.744, 6.206, 11.557], [6.847, 4.127, 11.13], [6.605, 4.981, 9.794], [9.736, 4.423, 11.453], [4.113, 2.17, 13.136], [9.777, 9.959, 10.646], [3.097, 2.569, 7.924], [2.08, 8.963, 5.728], [1.762, 10.338, 6.559], [2.645, 7.499, 6.21], [8.332, 1.097, 7.208], [2.472, 10.2, 8.003], [7.482, 9.965, 5.388], [10.321, 6.966, 8.258], [2.772, 8.542, 10.293], [4.007, 6.961, 5.521], [0.522, 5.812, 9.164], [2.992, 1.128, 13.706], [2.395, 1.121, 5.804], [9.324, 9.998, 9.089], [3.939, 4.164, 9.974], [0.201, 0.15, 6.888], [9.241, 6.435, 7.137], [7.943, 5.784, 7.828], [0.403, 2.026, 10.246], [3.154, 8.936, 8.736], [8.794, 10.483, 11.838], [3.299, 2.76, 9.474], [5.884, 4.93, 5.236], [4.121, 4.484, 22.436], [4.123, 7.984, 22.43], [6.648, 0.991, 22.63], [9.1, 8.011, 20.381], [6.645, 7.989, 22.627], [2.864, 0.984, 24.014], [4.018, 1.02, 20.184], [8.114, 4.487, 24.025], [1.394, 7.981, 22.62], [8.492, 2.202, 16.932], [-0.426, 7.44, 18.651], [-1.126, 0.997, 22.432], [4.984, 2.707, 20.913], [0.127, 6.321, 20.808], [2.866, 4.482, 24.019], [6.896, 2.803, 18.344], [3.292, 9.083, 17.335], [4.154, 2.736, 24.393], [0.326, 4.597, 18.838], [-1.13, 4.484, 22.442], [8.114, 7.987, 24.014], [6.656, 6.116, 19.261], [-1.06, 4.397, 20.249], [1.715, 2.73, 24.448], [-0.021, 9.707, 20.721], [8.202, 2.741, 19.85], [-1.094, 9.739, 24.376], [5.765, 6.287, 17.335], [0.282, 9.735, 22.909], [-1.128, 7.983, 22.432], [1.398, 0.987, 22.623], [1.715, 9.732, 24.434], [4.818, 8.75, 18.562], [-1.02, 0.907, 20.414], [4.053, 4.433, 20.253], [8.129, 6.082, 20.618], [6.964, 6.242, 24.447], [8.118, 0.988, 24.017], [4.125, 0.994, 22.434], [0.278, 2.734, 22.922], [2.836, 9.762, 15.401], [4.154, 9.735, 24.381], [2.923, 2.822, 19.418], [5.53, 6.237, 22.919], [2.114, 2.223, 17.608], [6.646, 4.488, 22.639], [5.732, 4.246, 19.082], [1.716, 6.237, 24.445], [3.709, 8.232, 20.372], [5.533, 9.739, 22.917], [0.018, 2.657, 20.834], [8.018, 9.558, 14.47], [6.632, 9.774, 19.086], [2.795, 6.182, 20.486], [2.863, 7.982, 24.009], [0.278, 6.232, 22.921], [6.967, 9.738, 24.445], [1.335, 6.314, 19.118], [-1.095, 6.239, 24.393], [5.53, 2.738, 22.924], [2.855, 9.936, 20.641], [5.343, 9.767, 20.728], [5.785, 1.185, 18.828], [3.022, 0.482, 18.12], [5.273, 6.302, 20.686], [2.296, 8.133, 18.706], [7.506, 7.926, 18.931], [7.969, 9.805, 20.628], [6.966, 2.737, 24.453], [4.154, 6.236, 24.386], [-1.094, 2.734, 24.396], [1.395, 4.483, 22.636], [4.361, 4.911, 15.753], [4.868, 3.406, 15.855], [0.877, 10.33, 13.902], [1.819, 7.394, 12.611], [3.687, 7.247, 16.346], [-1.116, 10.347, 16.361], [-0.774, 9.328, 13.229], [6.898, 9.813, 16.792], [5.172, 1.319, 12.24], [-0.624, 4.954, 15.755], [3.915, 2.603, 16.698], [8.518, 7.948, 16.285], [1.553, 1.353, 15.764], [6.255, 3.394, 16.422], [0.955, 6.323, 16.898], [0.901, 5.124, 15.895], [4.906, 2.838, 14.423], [10.1, 7.468, 13.945], [3.487, 5.435, 18.111], [1.505, 5.638, 14.566], [8.074, 9.372, 15.97], [4.324, 6.016, 16.952], [2.048, 0.38, 14.72], [0.135, 1.364, 18.062], [8.171, 4.991, 18.281], [9.286, 1.026, 17.41], [9.261, 6.315, 17.202]]}, "run_times": ["melt and quench of 2 cells with the learned potential PET-MAD, 64 runs (171 atoms): 2,041 to 5,690 s each on 4 vCPUs (AMD EPYC, Intel Xeon).", "r²SCAN relaxation, 128 runs (171 atoms): 149 to 889 s each on 16 vCPUs (AMD EPYC, Intel Xeon).", "HSE06 single point, 4 runs (171 atoms): 454 to 640 s each on 16 vCPUs (AMD EPYC, Intel Xeon)."]}